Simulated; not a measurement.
{"what": "the Al 2p and O 1s XPS lines at a defect", "defect": "a vacancy of O", "place": "4.5 Å into the amorphous Al₂O₃ from interface 2, the lower cation-terminated (001) face of In₀.₅Ga₀.₅As under Al₂O₃", "stack": "Al₂O₃ on cation-terminated In₀.₅Ga₀.₅As(001)", "series": ["XPS lines: the O vacancy in a stack of Al₂O₃ on cation-terminated In₀.₅Ga₀.₅As(001), by its depth at interface 2, the lower cation-terminated (001) face of In₀.₅Ga₀.₅As under Al₂O₃"], "model": "The clean cell has 262 atoms and is 11.8 × 11.7 Å in the plane. It repeats 19 Å of In₀.₅Ga₀.₅As and 13 Å of amorphous Al₂O₃, with no vacuum. The cell is a periodic stack of 19 Å of In₀.₅Ga₀.₅As(001), at its own r²SCAN lattice in the plane, and 13 Å of amorphous Al₂O₃, of about 3.2 g/cm³. The alloy is ordered, with In and Ga in alternate planes that are normal to the interface. The channel's two faces have 19 In–O, 14 Ga–O and 2 Ga–H bonds. The film has just enough oxygen to close every shell. The learned potentials NEP89 and PET-MAD melted the film and cooled it over about 140 ps, with restraints that kept the faces' chosen bonds, the layers and a small dipole, and kept it from crystallising. It was chosen from several such quenches for a clean gap and a weak field in the channel, in r²SCAN. r²SCAN made and undid 12 defects in it, to let it settle, and relaxed its atoms and its period. A real interface has many local structures, and this is only one model. The disorder of so small a cell leaves a built-in field of about 0.5 V/nm in the film, in HSE06, which shifts its levels with depth.", "method": "XPS binding energies by ΔSCF in VASP 6.6.1, with plane waves to 420 eV and PAW potentials, in the screened hybrid HSE06, the meta-GGA r²SCAN and the GGA PBEsol, each self-consistent. A binding energy is the total energy with one core electron taken from one atom, less the ground state's, with the atoms held. The valence electrons relax about the hole. The hole is spherical and has no spin, and the other core electrons are frozen, so there are no multiplets, spin–orbit splittings, satellites or widths. The structures were relaxed beforehand in our DFT code's HSE06. The runs have the one k-point (¼, ¼, ¼). The electron leaves the cell, and the hole's periodic images are removed by this study's own solution of Komsa and Pasquarello's model, with the layers' calculated optical permittivities. That leaves a lone hole at its nearest interface, with the thick layer on each side going on for ever, and with any layer of under 8.5 Å between them as it is. No layer has free carriers. The defect has the lowest form that a search found near its site, from starts that were built by rule or proposed by learned potentials. It's named as it was built, and its bonds show what it became. Only a few of the added and near atoms have a hole. Most near ones were picked for a bond to an added atom or for the largest change of their potential in our DFT code, so they aren't typical. Each charge has the spin that a search for lower electronic states found in our DFT code, and keeps it with the hole. Of the charges that stayed at the defect, those given are up to three that HSE06 has lowest as the Fermi level crosses the gap of In₀.₅Ga₀.₅As, with the one at its top, and the neutral one of a bare O vacancy. None under −4 was tried, and those over +4 only for some impurities and added protons. The defect's own images are removed by that model too, with static permittivities, and its cell is lined up with the clean stack at the far atoms. The PAW files are Al_GW, As_GW, Ga_d, H, In_d and O. VASP's warning from BRMIX comes once, as a charged cell's run starts from neutral atoms' densities, and is harmless there. Where mixing didn't settle, a run went on by direct minimisation, and any error from FEXCP is that first try's.", "known_errors": "Against measurements, this study's HSE06 values (r²SCAN's at metals) were off on average by 0.32 eV (28.4%) in 55 shifts of atoms at interfaces or defects (with the right sign in 50 of the 51 of 0.3 eV or more), 0.33 eV (12.1%) in 16 shifts between layers (with the right sign in 16 of the 16 of 0.3 eV or more) and 0.42 eV (42% of a typical shift of 1 eV) in 38 lines counted from another element's or from a metal's Fermi level. Our marks are 25% with nine right signs in ten for each of the first two groups, and 0.5 eV for the third. By those, the first misses. Without GeO₂'s values, whose miss led us to change Ge's PAW file, the first group was 0.29 eV (26.6%) off, and the first misses. 49 more measured values have no calculated one. A measured peak's assignment to a bonding is itself often inferred, and some were measured on another shell, as Ga's and Ge's 3d. Of the shifts in the first two groups, O's 12 were 0.50 eV (32.1%) off. As a test of the frozen core, HSE06's shifts between gas molecules were set against all-electron ΔSCF in PySCF: Al 2p was, on average over 2 shifts, 0.15 eV (12%) off; O 1s was, on average over 15 shifts, 0.02 eV (1%) off. In r²SCAN, a cell of twice the area moved six shifts in three clean stacks by up to 0.04 eV (4% of a shift of 1 eV), and a 4 × 4 mesh of k-points by up to 0.01. A shift between two layers includes this model's interface dipole. Its error can only be judged from the band offsets, which have the functional's own error too. In our DFT code's HSE06 its barrier for holes from In₀.₅Ga₀.₅As into amorphous Al₂O₃, as a mean over its interfaces, is 0.50 eV (19%) under one laboratory's measurement. Over this study's defects the size checks average 0.02, 0.03 and 0.07 eV at charges 0, ±1 and ±2 (about 9, 3 and 6% of the initial-state changes), though far-reaching forms have none. At ±3 and ±4, where few have one, the correction for the defect's images averages 0.4 eV (25%). No higher charge has one, so those are the least sure. ", "notes": ["A hole and its periodic images can pull an empty level under the filled ones, and the lowest state then has electrons in that level, which sudden photoemission need not put there. Where that happened or was likely, or the run didn't settle, the value is instead that of the state which direct minimisation reaches from the ground state's orbitals, with no empty bands, of which VASP warns. That is so in PBEsol for Al193 in charge +2."], "conventions": "A shift is positive where the binding energy is higher, and counts from a layer's mean line in the clean stack: Al 2p and O 1s from that of the amorphous Al₂O₃. A mean line is that of the layer's regular inner atoms, with their mean initial state and the mean screening of up to three of them. A shift's initial-state part is that of the core's Kohn–Sham level in the ground state, and its final-state part is the rest, which comes from how the hole is screened. Each binding energy is calculated as a difference from the same line in a gas, and put on an absolute scale by the measured Al 2p at 79.33 eV in Al(C₅H₇O₂)₃ (as given in Schaaf, Lawrence Berkeley Laboratory preprint LBL-4176, 1975, on an old scale that is probably about 0.2 eV low) and O 1s at 539.9 eV in H₂O (as given in Huang, J. Chem. Theory Comput., 20, 7990, 2024). A shift uses no measured value. The valence edge of In₀.₅Ga₀.₅As is its bulk's, at the layer's middle in the clean stack, in each functional's own bands, and a crystal's includes spin–orbit coupling. Its distance from this cell's last filled level is our DFT code's, with r²SCAN's for PBEsol. A measurement from the Fermi level is higher by that level's height over the edge. An IAO charge is an atom's charge in our DFT code's intrinsic atomic orbitals, in HSE06, without the hole. Atoms keep their numbers in the clean stack. A depth counts from the plane that divides two layers, which an interface's own atoms can lie on either side of. Interface 1 is the upper cation-terminated (001) face of In₀.₅Ga₀.₅As under Al₂O₃. Interface 2 is the lower cation-terminated (001) face of In₀.₅Ga₀.₅As under Al₂O₃. Added atoms follow the last. A change is an atom's binding energy with the defect, less its own in the clean stack. Places in Å count from the defect's centre, with z across the layers. A size check is what a cell of twice the area, relaxed again, would add to a line's initial-state part, going by the potential at that atom in our DFT code's HSE06. The values don't include it.", "mean_lines_of_the_clean_stack": [{"line": "Al 2p", "layer": "amorphous Al₂O₃", "inner_atoms": 35, "of_which_a_hole_counts_in_the_mean": 3, "shift_eV": "the zero", "Al 2p binding energy from the valence edge of In₀.₅Ga₀.₅As, eV": {"HSE06": 74.05, "r²SCAN": 74.25, "PBEsol": 74.39}, "standard_deviation_of_their_initial_state_shifts_in_PBEsol_eV": 0.31, "slope_of_the_layer's_initial_state_shifts_along_z_in_PBEsol_eV_per_nm": -0.34, "part of the line that is screening by the other layers, in the continuum model, eV": -0.18}, {"line": "O 1s", "layer": "amorphous Al₂O₃", "inner_atoms": 50, "of_which_a_hole_counts_in_the_mean": 3, "shift_eV": "the zero", "O 1s binding energy from the valence edge of In₀.₅Ga₀.₅As, eV": {"HSE06": 530.66, "r²SCAN": 530.93, "PBEsol": 531.13}, "standard_deviation_of_their_initial_state_shifts_in_PBEsol_eV": 0.35, "slope_of_the_layer's_initial_state_shifts_along_z_in_PBEsol_eV_per_nm": -0.34, "part of the line that is screening by the other layers, in the continuum model, eV": -0.15}], "the_same_atoms_in_the_clean_stack": [{"atom": "Al193", "place": "4.5 Å into the amorphous Al₂O₃ from interface 2", "bonds_angstrom": {"O158": 1.866, "O240": 1.874, "O239": 1.891, "O178": 1.919, "O219": 1.965}, "iao_charge": 1.33, "Al 2p shift, eV": {"HSE06": 0.28, "r²SCAN": 0.28, "PBEsol": 0.25}, "parts_of_PBEsol's_shift_eV": {"initial_state": 0.29, "final_state": -0.04}}, {"atom": "O127", "place": "1.4 Å into the amorphous Al₂O₃ from interface 2", "bonds_angstrom": {"Al187": 1.782, "Al206": 1.892, "In7": 2.053}, "bond_angles_degrees": [90, 130, 135], "iao_charge": -0.87, "O 1s shift, eV": {"HSE06": -0.54, "r²SCAN": -0.58, "PBEsol": -0.55}, "parts_of_PBEsol's_shift_eV": {"initial_state": 0.35, "final_state": -0.9}}, {"atom": "O255", "place": "5.8 Å into the amorphous Al₂O₃ from interface 2", "bonds_angstrom": {"Al218": 1.758, "Al222": 1.767, "Al208": 1.945}, "bond_angles_degrees": [108, 119, 126], "iao_charge": -0.89, "O 1s shift, eV": {"HSE06": -0.07, "r²SCAN": -0.07, "PBEsol": -0.07}, "parts_of_PBEsol's_shift_eV": {"initial_state": -0.05, "final_state": -0.02}}, {"atom": "O204", "place": "5.7 Å into the amorphous Al₂O₃ from interface 2", "bonds_angstrom": {"Al237": 1.76, "Al247": 1.942, "Al208": 1.946}, "bond_angles_degrees": [93, 122, 127], "iao_charge": -0.88, "O 1s shift, eV": {"HSE06": -0.73, "r²SCAN": -0.73, "PBEsol": -0.68}, "parts_of_PBEsol's_shift_eV": {"initial_state": -0.35, "final_state": -0.33}}], "with_the_defect": [{"charge": "+2", "net_spin_moment_mu_B": 0, "Fermi levels at which our DFT code's HSE06 has it lowest of the charges that stayed at the defect, in eV over the valence edge of In₀.₅Ga₀.₅As where that layer comes nearest, in a gap of 0.52 eV": [0.0, 0.52], "place": "4.5 Å into the amorphous Al₂O₃ from interface 2", "new_bonds_angstrom": {"O127–Al221": 1.96}, "broken_bonds_angstrom": {"O204–Al247": 2.81}, "atoms_with_a_hole": [{"atom": "Al193", "which": "2.2 Å from the defect's centre", "place": "4.6 Å into the amorphous Al₂O₃ from interface 2", "bonds_angstrom": {"O158": 1.795, "O219": 1.804, "O178": 1.834, "O239": 1.836}, "iao_charge": 1.37, "Al 2p shift, eV": {"HSE06": 1.5, "r²SCAN": 1.44, "PBEsol": 1.36}, "parts_of_PBEsol's_shift_eV": {"initial_state": 1.38, "final_state": -0.02}, "change_eV": {"HSE06": 1.23, "r²SCAN": 1.16, "PBEsol": 1.1}, "parts_of_PBEsol's_change_eV": {"initial_state": 1.09, "final_state": 0.01}, "size_check_eV": -0.02}, {"atom": "O127", "which": "4.6 Å from the defect's centre", "place": "1.4 Å into the amorphous Al₂O₃ from interface 2", "bonds_angstrom": {"Al187": 1.804, "Al221": 1.955, "Al206": 2.038, "In7": 2.148}, "iao_charge": -0.85, "O 1s shift, eV": {"HSE06": 0.79, "r²SCAN": 0.73, "PBEsol": 0.67}, "parts_of_PBEsol's_shift_eV": {"initial_state": 1.52, "final_state": -0.85}, "change_eV": {"HSE06": 1.33, "r²SCAN": 1.31, "PBEsol": 1.22}, "parts_of_PBEsol's_change_eV": {"initial_state": 1.17, "final_state": 0.05}, "size_check_eV": -0.08}, {"atom": "O255", "which": "2.5 Å from the defect's centre", "place": "5.7 Å into the amorphous Al₂O₃ from interface 2", "bonds_angstrom": {"Al222": 1.781, "Al208": 1.784, "Al218": 1.794}, "bond_angles_degrees": [107, 124, 128], "iao_charge": -0.89, "O 1s shift, eV": {"HSE06": 1.68, "r²SCAN": 1.65, "PBEsol": 1.53}, "parts_of_PBEsol's_shift_eV": {"initial_state": 1.43, "final_state": 0.1}, "change_eV": {"HSE06": 1.75, "r²SCAN": 1.72, "PBEsol": 1.6}, "parts_of_PBEsol's_change_eV": {"initial_state": 1.47, "final_state": 0.13}, "size_check_eV": -0.07}, {"atom": "O204", "which": "1.6 Å from the defect's centre", "place": "5.1 Å into the amorphous Al₂O₃ from interface 2", "bonds_angstrom": {"Al208": 1.718, "Al237": 1.739}, "bond_angles_degrees": [149], "iao_charge": -0.92, "O 1s shift, eV": {"HSE06": -0.04, "r²SCAN": -0.04, "PBEsol": -0.1}, "parts_of_PBEsol's_shift_eV": {"initial_state": 0.29, "final_state": -0.39}, "change_eV": {"HSE06": 0.69, "r²SCAN": 0.69, "PBEsol": 0.59}, "parts_of_PBEsol's_change_eV": {"initial_state": 0.65, "final_state": -0.06}, "size_check_eV": -0.01}], "near_atoms_angstrom": {"O204": [0.29, -1.51, -0.59], "Al208": [-0.66, -0.75, -1.8], "Al193": [2.05, 0.87, -0.08], "O255": [-2.2, -0.14, -1.14], "O175": [-0.18, -0.14, 2.57], "O178": [2.2, -0.17, 1.42], "Al221": [-1.31, -1.33, 1.91], "O158": [1.18, 2.4, -0.41], "O215": [-1.61, 2.27, 0.57], "O239": [2.5, -0.22, -1.49], "Al237": [0.57, -2.89, 0.43], "Al222": [-2.52, 1.58, -0.8], "O250": [-0.08, 0.27, -3.09], "O169": [0.21, -2.39, 2.04], "O194": [-2.14, -2.34, 0.55], "Al140": [1.37, -1.18, 2.71], "O228": [-2.72, -0.15, 1.92], "O127": [-2.35, -2.47, 3.1]}, "PBEsol's initial-state changes of the near atoms' lines, with no hole, eV": {"O204 1s": 0.65, "Al208 2p": 0.42, "Al193 2p": 1.09, "O255 1s": 1.47, "O175 1s": 0.88, "O178 1s": 1.17, "Al221 2p": 0.79, "O158 1s": 1.13, "O215 1s": 0.82, "O239 1s": 1.41, "Al237 2p": 0.93, "Al222 2p": 0.73, "O250 1s": 0.94, "O169 1s": 0.8, "O194 1s": 0.72, "Al140 2p": 0.74, "O228 1s": 0.4}}, {"charge": "0", "net_spin_moment_mu_B": 0, "Fermi levels at which our DFT code's HSE06 has it lowest of the charges that stayed at the defect, in eV over the valence edge of In₀.₅Ga₀.₅As where that layer comes nearest, in a gap of 0.52 eV": "none", "place": "4.5 Å into the amorphous Al₂O₃ from interface 2", "atoms_with_a_hole": [{"atom": "Al193", "which": "2.0 Å from the defect's centre", "place": "4.6 Å into the amorphous Al₂O₃ from interface 2", "bonds_angstrom": {"O158": 1.85, "O239": 1.866, "O178": 1.912, "O219": 1.919}, "iao_charge": 1.15, "Al 2p shift, eV": {"HSE06": -0.22, "r²SCAN": -0.28, "PBEsol": -0.21}, "parts_of_PBEsol's_shift_eV": {"initial_state": 0.52, "final_state": -0.73}, "change_eV": {"HSE06": -0.5, "r²SCAN": -0.56, "PBEsol": -0.46}, "parts_of_PBEsol's_change_eV": {"initial_state": 0.23, "final_state": -0.69}, "size_check_eV": 0.01}, {"atom": "O127", "which": "4.7 Å from the defect's centre", "place": "1.4 Å into the amorphous Al₂O₃ from interface 2", "bonds_angstrom": {"Al187": 1.78, "Al206": 1.9, "In7": 2.051}, "bond_angles_degrees": [90, 130, 135], "iao_charge": -0.87, "O 1s shift, eV": {"HSE06": -0.58, "r²SCAN": -0.62, "PBEsol": -0.57}, "parts_of_PBEsol's_shift_eV": {"initial_state": 0.35, "final_state": -0.92}, "change_eV": {"HSE06": -0.04, "r²SCAN": -0.04, "PBEsol": -0.02}, "parts_of_PBEsol's_change_eV": {"initial_state": 0.0, "final_state": -0.02}, "size_check_eV": 0.0}, {"atom": "O255", "which": "2.6 Å from the defect's centre", "place": "5.8 Å into the amorphous Al₂O₃ from interface 2", "bonds_angstrom": {"Al222": 1.755, "Al218": 1.759, "Al208": 1.976}, "bond_angles_degrees": [108, 117, 128], "iao_charge": -0.9, "O 1s shift, eV": {"HSE06": -0.43, "r²SCAN": -0.4, "PBEsol": -0.36}, "parts_of_PBEsol's_shift_eV": {"initial_state": 0.03, "final_state": -0.39}, "change_eV": {"HSE06": -0.36, "r²SCAN": -0.34, "PBEsol": -0.29}, "parts_of_PBEsol's_change_eV": {"initial_state": 0.08, "final_state": -0.37}, "size_check_eV": -0.02}, {"atom": "O204", "which": "2.6 Å from the defect's centre", "place": "5.6 Å into the amorphous Al₂O₃ from interface 2", "bonds_angstrom": {"Al237": 1.762, "Al247": 1.904, "Al208": 1.949}, "bond_angles_degrees": [94, 119, 129], "iao_charge": -0.89, "O 1s shift, eV": {"HSE06": -0.95, "r²SCAN": -0.93, "PBEsol": -0.84}, "parts_of_PBEsol's_shift_eV": {"initial_state": -0.25, "final_state": -0.59}, "change_eV": {"HSE06": -0.22, "r²SCAN": -0.2, "PBEsol": -0.16}, "parts_of_PBEsol's_change_eV": {"initial_state": 0.11, "final_state": -0.27}, "size_check_eV": -0.02}], "near_atoms_angstrom": {"Al208": [-0.37, -0.72, -1.51], "Al221": [-1.02, -0.9, 1.3], "Al193": [1.77, 0.84, -0.05], "O204": [0.94, -2.11, -1.12], "O255": [-2.25, -0.14, -1.27], "O178": [2.21, -0.24, 1.47], "O175": [-0.16, -0.16, 2.72], "O158": [1.16, 2.55, -0.39], "O169": [0.25, -2.25, 1.77], "O215": [-1.62, 2.32, 0.54], "O239": [2.48, -0.14, -1.47], "O250": [-0.04, 0.28, -3.0], "Al222": [-2.51, 1.54, -0.82], "O194": [-2.09, -2.26, 0.41], "O228": [-2.57, -0.01, 1.76], "Al237": [0.79, -3.04, 0.36], "Al140": [1.37, -1.21, 2.73], "O127": [-2.44, -2.59, 3.08]}, "PBEsol's initial-state changes of the near atoms' lines, with no hole, eV": {"Al208 2p": 0.06, "Al221 2p": 0.16, "Al193 2p": 0.23, "O204 1s": 0.11, "O255 1s": 0.08, "O178 1s": 0.27, "O175 1s": 0.13, "O158 1s": 0.2, "O169 1s": 0.13, "O215 1s": 0.13, "O239 1s": 0.11, "O250 1s": -0.01, "Al222 2p": -0.01, "O194 1s": -0.02, "O228 1s": 0.03, "Al237 2p": 0.08, "Al140 2p": 0.11}}], "agreement_of_the_functionals_on_the_changes": {"margin": 0.1, "all methods": {"on_each_atom's_sign": {"agree": 7, "disagree": 0, "too_close_to_tell": 1}, "on_each_pair's_order": {"agree": 27, "disagree": 0, "too_close_to_tell": 1}}, "r²SCAN against HSE06": {"on_each_atom's_sign": {"agree": 7, "disagree": 0, "too_close_to_tell": 1}, "on_each_pair's_order": {"agree": 27, "disagree": 0, "too_close_to_tell": 1}, "mean_difference": -0.0175, "mean_absolute_difference_as_percent_of_the_mean_size": 3.6, "mean_absolute_difference_in_changes_between_atoms_as_percent_of_their_mean_size": 3.9}, "PBEsol against HSE06": {"on_each_atom's_sign": {"agree": 7, "disagree": 0, "too_close_to_tell": 1}, "on_each_pair's_order": {"agree": 27, "disagree": 0, "too_close_to_tell": 1}, "mean_difference": -0.0375, "mean_absolute_difference_as_percent_of_the_mean_size": 11.1, "mean_absolute_difference_in_changes_between_atoms_as_percent_of_their_mean_size": 10.5}}, "median minutes for one hole on 32 CPUs, with each functional starting from the last one's orbitals": {"PBEsol": 5.7, "r²SCAN": 7.8, "HSE06": 48.2}, "run_times": ["single points of the ground state in VASP, in PBEsol, then r²SCAN, then HSE06, 3 runs (261 to 262 atoms): 5,209 to 6,558 s each on 32 vCPUs (AMD EPYC).", "single points with a core hole in VASP, in PBEsol, then r²SCAN, then HSE06, 16 runs (261 to 262 atoms): 2,588 to 5,130 s each on 32 vCPUs (AMD EPYC, Intel Xeon).", "single points with a core hole and no empty bands in VASP, from PBEsol's ground state, in PBEsol (261 atoms): 565 s on 32 vCPUs (Intel Xeon)."]}